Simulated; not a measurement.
{"formula": "LiNiCo2F8", "space_group": "Cmmm", "property": "orbital make-up of the electronic states", "method": {"name": "r²SCAN+U (U = 2.4 eV on Ni and 2.3 eV on Co), with Löwdin's projections of the states", "program": "our DFT code", "known_error": "In our tests on eleven compounds of Cr to Ni, VASP's U, which acts on other orbitals than our DFT code's, gave the d states 1 to 9 points more of the valence edge, in one made the lowest empty state another band's, and moved the d states' centre up by up to 0.4 eV and the anion's p down by up to 0.6 in the five where those were compared, while another choice of orbitals often changes a share by 10 to 60% of itself."}, "notes": ["Our DFT code projects the states on free atoms' orbitals, made orthogonal by Löwdin's method, and our own script averages over energy, so counts and shares are approximate.", "A shell's centre is the mean energy of the middle 80% of its filled states, over all its element's atoms, and its marks are the means around their 10% and 90% points. Its count includes its share of the bonds, so a formally empty shell has one too.", "What a shell has below the lowest energy that is counted, as in the 2s bands of N, O and F, is left out, so its count can be short.", "Energies are from the Fermi level, and states are counted down to −12 eV. A shell may have gaps between its marks, so its centre is a mean and needn't be a level. Weight in a distant band can pull a mark far out, and the centre too.", "The U lowers the filled states of the shell that it acts on and raises the empty ones, so these figures depend on its size.", "Densities of states are of both spins, and are converged to about 5%, except beside narrow peaks and in dips. Those at the Fermi level are averaged over about 0.1 eV, so beside a steep edge they take in its tail.", "The rest of the states lies in shells that aren't named, such as most elements' outer s, or in no orbital, as between the atoms. Most metals' empty p shells aren't projected on, so their neighbours' counts and shares take in part of that weight.", "The remaining notes are on the crystal's structure and ground state.", "r²SCAN+U can choose the wrong magnetic order, or give one to a crystal that really has none."], "caution": "The crystal's structure or ground state is in some doubt; see the notes after the results.", "values": {"filled_shells": {"Ni 3d": {"electrons_per_atom": 8.1, "centre_eV": -2.67, "lower_mark_eV": -5.8, "upper_mark_eV": -1.4}, "Co 3d": {"electrons_per_atom": 6.9, "centre_eV": -4.21, "lower_mark_eV": -6.9, "upper_mark_eV": -1.1}, "F 2p": {"electrons_per_atom": 5.7, "centre_eV": -4.17, "lower_mark_eV": -6.3, "upper_mark_eV": -2.3}}, "states_at_the_fermi_level_per_eV_per_atom": 0.52, "mean_states_per_eV_per_atom_in_ranges_from_the_fermi_level": {"−1.5 to 0 eV": 0.28, "−0.3 to 0 eV": 0.28, "0 to 0.3 eV": 0.28, "0 to 1.5 eV": 0.056}, "shares_at_the_fermi_level_percent": {"Co 3d": 85, "F 2p": 14, "Ni 3d": 1, "the rest": 1}, "states_at_the_fermi_level_per_eV_per_atom_of_its_element": {"Ni 3d": 0.071, "Co 3d": 2.65, "F 2p": 0.11}}, "structure": {"cell": {"a": 6.443, "b": 6.557, "c": 6.2}, "sites": [["Li", "2a", 0, 0, 0], ["Ni", "2d", 0, 0, 0.5], ["Co", "4l", 0, 0.5, 0.2455], ["F", "4i", 0, 0.3077, 0], ["F", "4j", 0, 0.3057, 0.5], ["F", "8o", 0.2024, 0, 0.2562]], "relaxed_in": "r²SCAN+U (U = 2.4 eV on Ni and 2.3 eV on Co)", "starting_structure": "a calculated one from the Alexandria database"}, "ground_state": {"method": "r²SCAN+U", "program": "our DFT code", "energy_above_hull_meV_per_atom": 16, "magnetic_order": "ferrimagnetic"}, "notes_on_the_results": {"notes": ["Within 1.5 eV of the Fermi level the density of states, per eV and atom and averaged over about 0.1 eV, is highest (1.38) at −1.40 eV. It stays above half of that from −1.93 to −1.27 eV, which reaches beyond those 1.5 eV. Within 1.5 eV of the Fermi level it is lowest (0.000) at +1.20 eV.", "The remaining notes are on the crystal's structure and ground state.", "The electrons with a U may settle in several states, and this is the lowest that a search found in this cell.", "The ground state's Fermi level lies about 0.2 eV above a gap of about 1.0 eV, with 1 electron between them for every 12 atoms, and about 0.2 eV below a gap of about 2.0 eV, with 1 hole between them for every 12 atoms.", "The crystal comes out as a metal with its U, which suits insulators: a U favours moments, and an order of charges or orbitals that would open a gap can be missed."]}, "run_times": {"this_property": ["Our DFT code, r²SCAN+U single point with density of states (12 atoms, 384 k-points, 2,156-point k-mesh for the density of states, spin-polarised): 68 s on 16 vCPUs (Intel Xeon)."]}}